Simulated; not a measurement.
{"formula": "C2H6N2O", "space_group": "P2_12_12_1", "property": "band gap", "method": {"name": "HSE06, without phonons or spin–orbit coupling, but for the values that name the coupling", "program": "dft", "known_error": "In our tests on crystals of molecules or rare-gas atoms, HSE06's gap was 2 to 4.6 eV narrower than our G₀W₀'s and 3.8 narrower than one measured band gap, though 0.3 above one edge of absorption."}, "notes": ["HSE06's band edges were sought on its k-mesh, at points where the ground state's bands lie at or near their edges, and where its own levels pointed to a narrower gap. So a place that symmetry doesn't fix is usually taken from those bands, and is only rough.", "Coordinates of k are in the reciprocal axes of the conventional cell."], "values": {"band_gap_eV": 6.07, "gap_type": "indirect, but nearly direct", "valence_top_at": "near k = (0.28, 0, 0)", "conduction_bottom_at": "near k = (0, 0.31, 0)", "least_direct_gap_eV": 6.08, "least_direct_gap_at": "near k = (0.39, 0, 0)", "band_gap_with_spin_orbit_eV": 6.07}, "structure": {"cell": {"a": 4.953, "b": 7.721, "c": 9.24}, "sites": [["C", "4a", 0.0177, 0.0158, 0.3937], ["C", "4a", 0.2066, 0.6024, 0.0268], ["H", "4a", 0.0489, 0.663, 0.2849], ["H", "4a", 0.0492, 0.2592, 0.9276], ["H", "4a", 0.1003, 0.4438, 0.5688], ["H", "4a", 0.1972, 0.742, 0.0434], ["H", "4a", 0.1965, 0.5752, 0.9113], ["H", "4a", 0.2171, 0.0175, 0.1988], ["O", "4a", 0.1654, 0.1874, 0.8621], ["N", "4a", 0.0762, 0.0749, 0.2611], ["N", "4a", 0.1414, 0.8885, 0.458]], "relaxed_in": "r²SCAN+rVV10", "starting_structure": "a measured one from the Crystallography Open Database"}, "ground_state": {"method": "r²SCAN+rVV10", "program": "dft", "energy_above_hull_meV_per_atom": 244, "band_gap_eV": 4.97, "magnetic_order": "none"}, "notes_on_the_results": {"notes": ["Spin–orbit coupling doesn't change the gap in r²SCAN on this structure, and so is taken not to change HSE06's.", "The remaining notes are on the crystal's structure and ground state.", "Its volume ends 6% smaller than in the measured structure from which it began. The calculation leaves out thermal and zero-point expansion.", "Another structure of this formula, in space group P2_1/c, made of separate C₂H₆ON₂ molecules whose atoms are bonded differently, lies 181 meV per atom below the crystal."]}, "run_times": {"this_property": ["HSE06 single point with band energies (44 atoms, 16 k-points, bands at 5 k-points): 16 s on 16 vCPUs (AMD EPYC).", "r²SCAN single point (44 atoms, 45 k-points): 24 s on 4 vCPUs (Intel Xeon).", "r²SCAN single point (44 atoms, 108 k-points): 20 s on 16 vCPUs (Intel Xeon).", "r²SCAN single point with band energies, 2 runs (44 atoms, 45 k-points): 17 s (bands at 26 k-points) and 19 s (bands at 56 k-points) on 16 vCPUs (Intel Xeon).", "r²SCAN+SOC single point with band energies (44 atoms, 45 k-points, with a search for the band edges over many further k-points): 1.7 min on 16 vCPUs (Intel Xeon).", "Together these used 48 vCPU-minutes.", "Of these, the runs added for a study of the band edges with spin–orbit coupling (methods run: r²SCAN, r²SCAN+SOC) used 44 vCPU-minutes.", "A calculation may also rest on runs that weren't added for it."]}}